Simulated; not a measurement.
{"formula": "La5Mg2In", "space_group": "I4/mmm", "property": "orbital make-up of the electronic states", "method": {"name": "r²SCAN, with Löwdin's projections of the states", "program": "our DFT code", "known_error": "In our tests on 61 crystals, our DFT code and VASP agreed within 0.05 eV on a centre and 1 point on a share nine times in ten, but another choice of orbitals often changes a share by 10 to 60% of itself, and typically moves a centre by 0.1 eV, or by 0.3 for an early metal's d and 0.7 for a metal's p."}, "notes": ["Our DFT code projects the states on free atoms' orbitals, made orthogonal by Löwdin's method, and our own script averages over energy, so counts and shares are approximate.", "A shell's centre is the mean energy of the middle 80% of its filled states, over all its element's atoms, and its marks are the means around their 10% and 90% points. Its count includes its share of the bonds, so a formally empty shell has one too.", "Energies are from the Fermi level, and states are counted down to −12 eV, or −17 for La 5d, In 5s and In 5p. A shell may have gaps between its marks, so its centre is a mean and needn't be a level. Weight in a distant band can pull a mark far out, and the centre too.", "Densities of states are of both spins, and are converged to about 5%, except beside narrow peaks and in dips. Those at the Fermi level are averaged over about 0.1 eV, so beside a steep edge they take in its tail.", "The rest of the states lies in shells that aren't named, such as most elements' outer s, or in no orbital, as between the atoms. Most metals' empty p shells aren't projected on, so their neighbours' counts and shares take in part of that weight.", "The d shell of La is wide enough to take in part of the neighbours' states, so its weight in the filled states and at the Fermi level can be too high.", "The f shell of La is empty in the free atom, so its count is mixed in from other states, and its weight in the filled states and at the Fermi level depends much on the projection.", "These states are calculated without spin–orbit coupling, which would split In 5p."], "caution": "The crystal's structure or ground state is in some doubt; see the notes after the results.", "structure": {"cell": {"a": 8.35, "c": 7.47}, "sites": [["La", "2a", 0, 0, 0], ["La", "8f", 0.25, 0.25, 0.25], ["Mg", "4c", 0, 0.5, 0], ["In", "2b", 0, 0, 0.5]], "relaxed_in": "r²SCAN", "starting_structure": "a calculated one from the Alexandria database"}, "values": {"filled_shells": {"La 5d": {"electrons_per_atom": 2.4, "centre_eV": -1.05, "lower_mark_eV": -2.9, "upper_mark_eV": -0.2}, "La 4f": {"electrons_per_atom": 0.1, "centre_eV": -0.64, "lower_mark_eV": -1.9, "upper_mark_eV": -0.1}, "In 5s": {"electrons_per_atom": 1.2, "centre_eV": -5.26, "lower_mark_eV": -5.6, "upper_mark_eV": -4.1}, "In 5p": {"electrons_per_atom": 2.2, "centre_eV": -1.26, "lower_mark_eV": -2.4, "upper_mark_eV": -0.3}}, "states_at_the_fermi_level_per_eV_per_atom": 1.2, "mean_states_per_eV_per_atom_in_ranges_from_the_fermi_level": {"−1.5 to 0 eV": 1.09, "−0.3 to 0 eV": 1.35, "0 to 0.3 eV": 1.17, "0 to 1.5 eV": 1.3}, "shares_at_the_fermi_level_percent": {"La 5d": 73, "In 5p": 7, "La 4f": 7, "the rest": 12}, "states_at_the_fermi_level_per_eV_per_atom_of_its_element": {"La 5d": 1.4, "La 4f": 0.13, "In 5s": 0.018, "In 5p": 0.69}}, "ground_state": {"method": "r²SCAN", "program": "our DFT code", "energy_above_hull_meV_per_atom": 81, "magnetic_order": "antiferromagnetic"}, "notes_on_the_results": {"notes": ["Within 1.5 eV of the Fermi level the density of states, per eV and atom and averaged over about 0.1 eV, is highest (1.74) at +1.30 eV. Within 1.5 eV of the Fermi level it is lowest (0.80) at −0.55 eV.", "The remaining notes are on the crystal's structure and ground state.", "DFT often gives a metal weak moments that the real one lacks, so this one's may not be real."]}, "run_times": {"this_property": ["Our DFT code, r²SCAN single point with density of states, 2 runs (16 atoms, 5×5×5 k-mesh, 576-point k-mesh for the density of states, spin-polarised): 64 to 72 s each on 16 vCPUs (AMD EPYC)."]}}